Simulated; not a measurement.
{"formula": "Bi2Mo2O9", "space_group": "P2_1/c", "property": "relaxed structure and ground state", "method": {"name": "vdW-DF2", "program": "VASP 6.6.1", "in_general": "The crystal is relaxed with density functional theory in VASP, a plane-wave PAW code, using vdW-DF2, a nonlocal van der Waals functional, with spin. DFT starts from a learned potential's guess (PET-MAD or PET-OMat) where that lies near the starting structure, and from the starting structure too where the guess goes far. A few collinear magnetic orders are tried wherever a moment survives, and the relaxation keeps the starting symmetry unless such an order lowers it. All this is at 0 K, for perfectly ordered crystals, without zero-point energy, spin–orbit coupling or a Hubbard U. VASP gives the energies, forces and stresses, and our own optimiser moves the atoms and the cell, with the stress corrected for the finite cutoff.", "caveats": ["Spin–orbit coupling, which is left out, may narrow this gap. In our tests on 266 insulators with bismuth, pooled over methods from PBE and r²SCAN to hybrids and G₀W₀, it took 0.45 eV off the gap in the median, and up to 1.7."]}, "structure": {"cell": {"a": 12.205, "b": 11.139, "c": 17.33, "beta": 134.59}, "sites": [["Bi", "4e", 0.0049, 0.1237, 0.2441], ["Bi", "4e", 0.3386, 0.6225, 0.2524], ["Bi", "4e", 0.3456, 0.6229, 0.6033], ["Bi", "4e", 0.3573, 0.1211, 0.6004], ["Mo", "4e", 0.0036, 0.6247, 0.9202], ["Mo", "4e", 0.0034, 0.628, 0.587], ["Mo", "4e", 0.3282, 0.6229, 0.9178], ["Mo", "4e", 0.3378, 0.1312, 0.9196], ["O", "4e", 0.0795, 0.242, 0.6784], ["O", "4e", 0.0799, 0.5055, 0.8989], ["O", "4e", 0.0904, 0.0063, 0.9054], ["O", "4e", 0.0933, 0.7428, 0.6912], ["O", "4e", 0.1447, 0.2022, 0.0379], ["O", "4e", 0.1494, 0.0576, 0.5992], ["O", "4e", 0.1524, 0.5677, 0.5984], ["O", "4e", 0.1662, 0.6848, 0.0557], ["O", "4e", 0.2077, 0.5136, 0.811], ["O", "4e", 0.2184, 0.2523, 0.8978], ["O", "4e", 0.2193, 0.7443, 0.9078], ["O", "4e", 0.2261, 0.0111, 0.8224], ["O", "4e", 0.428, 0.5476, 0.0435], ["O", "4e", 0.4427, 0.0685, 0.0542], ["O", "4e", 0.453, 0.6896, 0.9062], ["O", "4e", 0.459, 0.1843, 0.904], ["O", "4e", 0.4663, 0.7366, 0.7522], ["O", "4e", 0.4727, 0.0079, 0.7487]], "relaxed_in": "vdW-DF2", "starting_structure": "a measured one from the Crystallography Open Database", "before_relaxation": {"space_group": "P2_1/c", "cell": {"a": 11.899, "b": 10.813, "c": 16.86, "beta": 134.76}, "sites": [["Bi", "4e", 0.0027, 0.1232, 0.2441], ["Bi", "4e", 0.3408, 0.6228, 0.253], ["Bi", "4e", 0.345, 0.6229, 0.6033], ["Bi", "4e", 0.3566, 0.1209, 0.6002], ["Mo", "4e", 0.0053, 0.625, 0.9216], ["Mo", "4e", 0.0079, 0.6272, 0.5893], ["Mo", "4e", 0.3301, 0.623, 0.9173], ["Mo", "4e", 0.3365, 0.1321, 0.9209], ["O", "4e", 0.075, 0.241, 0.674], ["O", "4e", 0.079, 0.505, 0.899], ["O", "4e", 0.091, 0.006, 0.907], ["O", "4e", 0.098, 0.74, 0.694], ["O", "4e", 0.137, 0.2, 0.038], ["O", "4e", 0.143, 0.056, 0.595], ["O", "4e", 0.158, 0.563, 0.605], ["O", "4e", 0.168, 0.687, 0.056], ["O", "4e", 0.211, 0.512, 0.808], ["O", "4e", 0.214, 0.249, 0.899], ["O", "4e", 0.22, 0.743, 0.909], ["O", "4e", 0.227, 0.011, 0.823], ["O", "4e", 0.432, 0.546, 0.044], ["O", "4e", 0.436, 0.066, 0.053], ["O", "4e", 0.449, 0.692, 0.903], ["O", "4e", 0.453, 0.187, 0.903], ["O", "4e", 0.467, 0.739, 0.752], ["O", "4e", 0.472, 0.007, 0.745]]}}, "values": {"volume_Å3_per_atom": 16.13, "density_g_per_cm3": 5.97, "formation_energy_eV_per_atom": -2.029, "band_gap_eV": 2.77, "least_direct_gap_eV": 2.8, "magnetic_order": "none"}, "measured": ["The calculation began from the structure of COD 1529758 (Chen and Sleight, Journal of Solid State Chemistry, 1986)."], "notes_on_the_results": {"notes": ["Relaxed Bi₂Mo₂O₉: space group P2_1/c, 104 atoms in the primitive cell, 16.13 Å³ per atom, 5.97 g/cm³", "Neighbours: Bi1 has 8 O at 2.41 to 2.64 Å [BiO₈ square antiprism]. Bi2 and Bi3 have 8 O at 2.21 to 2.95 Å. Bi4 has 8 O at 2.26 to 3.01 Å. Mo1, Mo2, Mo3 and Mo4 have 4 O at 1.77 to 1.84 Å [MoO₄ tetrahedron, angles 106 to 116°]. O1, O7, O9, O13 and O16 have 1 Mo at 1.78 to 1.81 Å and 1 Bi at 2.38 to 2.57 Å (Mo–O–Bi 134 to 145°). O2, O3, O10, O11, O14 and O15 have 1 Mo at 1.80 to 1.84 Å and 2 Bi (1 at 2.44 to 2.58 and 1 at 2.84 to 3.01 Å). O4, O6, O8 and O12 have 1 Mo at 1.81 to 1.83 Å and 2 Bi at 2.54 to 2.81 Å. O5 has 1 Mo at 1.77 Å and 1 Bi at 2.80 Å (Mo–O–Bi 132°). O17 and O18 have 3 Bi at 2.21 to 2.27 Å. The shortest Bi–Bi distance is 3.66 Å, Bi–Mo 3.90 Å and Mo–Mo 3.97 Å.", "Formation energy: −2.029 eV per atom, from rhombohedral Bi (space group R-3m), bcc Mo (space group Im-3m) and O₂ molecules.", "Magnetism: no moments survive from a start with parallel spins.", "Band gap (vdW-DF2): 2.77 eV, indirect, from the zone-boundary point k = (0, 0, 0.5) to a point near k = (0.5, 0, −0.28). At their nearest, the two edges' k-points lie 0.29 Å⁻¹ apart. The least direct gap is 2.80 eV, at a point near k = (0.33, 0, 0). Spin–orbit coupling, which is left out, may narrow this gap. In our tests on 266 insulators with bismuth, pooled over methods from PBE and r²SCAN to hybrids and G₀W₀, it took 0.45 eV off the gap in the median, and up to 1.7. Here k is in the reciprocal axes of the conventional cell."]}, "run_times": {"this_calculation": ["The learned potential PET-MAD, first guess at the structure, which DFT may not use (104 atoms): 50 s on 4 vCPUs (AMD EPYC).", "VASP, vdW-DF2 single point, 2 runs (104 atoms): 39 min (4 k-points, spin-polarised, light settings) and 90 min (3×3×3 k-mesh) on 32 vCPUs (AMD EPYC).", "The learned potential PET-OMat, finite-difference Hessian to precondition DFT's relaxation (104 atoms): 68 s on 4 vCPUs (AMD EPYC).", "VASP, vdW-DF2 relaxation (104 atoms, 4 k-points, 15 steps): 5.8 h on 32 vCPUs (AMD EPYC).", "VASP, vdW-DF2 single point with band energies (104 atoms, 8 k-points, bands at 103 k-points): 10 h on 32 vCPUs (AMD EPYC).", "Together these used 574 vCPU-hours."]}}